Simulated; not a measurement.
{"formula": "Rb2GeSe3", "space_group": "C2/m", "property": "Seebeck coefficient against doping and temperature", "of": {"carriers": "holes"}, "method": {"name": "Boltzmann equation at a constant relaxation time, on r²SCAN's bands with spin–orbit coupling and without rVV10", "program": "The DFT code and BoltzTraP2 26.3.1", "known_error": "In our only tests with gaps over 1 eV in r²SCAN, on three oxides and TiCoSb, whose gaps reach 2.2 eV, it fell short of all 14 measured coefficients, typically by a third. Our checks add no k-points between the lines that a note describes, so a value can occasionally be off by several times what they show, above all where many bands cross near an edge, as in a supercell."}, "notes": ["Each mass is that of one parabolic band with as many holes and the same conductivity or Seebeck coefficient.", "The values without an axis are for grains of all orientations side by side. In so low a symmetry the axes are the conductivity's principal ones, which are found anew at each doping and temperature.", "While one sign of carrier conducts, the coefficient depends on how the relaxation time changes with energy, and not on its length. The second set of values has scattering in proportion to the density of states, which in doped crystals missed measurements by more, nearly always falling short, and sometimes had the wrong sign.", "The highest power factor is sought among the dopings of 10¹⁷ to 10²¹ per cm³ that give the coefficient the carriers' own sign, and leave the Fermi level within 0.5 eV of the gap.", "Doping only moves the Fermi level in the static crystal's bands, which is crude at 10²¹ per cm³. Phonon drag and polarons are left out, and whether the crystal can be so doped or so heated isn't calculated.", "The remaining notes are on the crystal's structure and ground state.", "The gap in r²SCAN+rVV10 is typically 20 to 30% too narrow, by our tests."], "values": {"net_doping_per_cm3": [1e+18, 1e+19, 1e+20, 1e+21], "seebeck_coefficient_microvolt_per_K": {"300 K": [635, 438, 252, 105], "600 K": [740, 541, 344, 156], "900 K": [782, 584, 386, 190]}, "seebeck_coefficient_with_scattering_by_density_of_states_microvolt_per_K": {"300 K": [538, 341, 152, 20], "600 K": [656, 458, 262, 85], "900 K": [719, 521, 324, 135]}, "seebeck_coefficient_by_axis_microvolt_per_K": {"best conducting": {"300 K": [654, 456, 270, 109], "600 K": [745, 547, 350, 157], "900 K": [783, 585, 386, 189]}, "second": {"300 K": [596, 398, 210, 73], "600 K": [707, 509, 313, 135], "900 K": [766, 568, 371, 183]}, "third": {"300 K": [629, 432, 251, 136], "600 K": [761, 563, 367, 179], "900 K": [798, 600, 402, 204]}}, "conductivity_over_relaxation_time_1e18_per_ohm_m_s": {"300 K": [0.012, 0.12, 1.1, 8.0], "600 K": [0.0066, 0.066, 0.65, 5.3], "900 K": [0.0044, 0.044, 0.43, 3.8]}, "conductivity_over_relaxation_time_by_axis_1e18_per_ohm_m_s": {"best conducting": {"300 K": [0.022, 0.22, 2.1, 17], "600 K": [0.014, 0.14, 1.3, 11], "900 K": [0.0092, 0.092, 0.91, 8.0]}, "second": {"300 K": [0.0096, 0.095, 0.85, 4.1], "600 K": [0.0039, 0.039, 0.38, 2.7], "900 K": [0.0023, 0.023, 0.23, 1.9]}, "third": {"300 K": [0.0036, 0.036, 0.33, 2.3], "600 K": [0.0022, 0.022, 0.22, 1.9], "900 K": [0.0016, 0.016, 0.16, 1.4]}}, "undoped_seebeck_coefficient_microvolt_per_K": {"900 K": -668}, "undoped_seebeck_coefficient_with_scattering_by_density_of_states_microvolt_per_K": {"900 K": -965}, "undoped_seebeck_coefficient_by_axis_microvolt_per_K": {"best conducting": {"900 K": -612}, "second": {"900 K": -843}, "third": {"900 K": -499}}, "undoped_conductivity_over_relaxation_time_1e18_per_ohm_m_s": {"900 K": 8.8e-05}, "undoped_conductivity_over_relaxation_time_by_axis_1e18_per_ohm_m_s": {"best conducting": {"900 K": 0.00016}, "second": {"900 K": 7.7e-05}, "third": {"900 K": 2.7e-05}}, "undoped_carriers_of_each_sign_per_cm3": {"900 K": 3900000000000000.0}, "fermi_level_below_the_valence_band_top_eV": {"300 K": [-0.12, -0.06, 0.0, 0.09], "600 K": [-0.33, -0.21, -0.09, 0.05], "900 K": [-0.56, -0.38, -0.2, -0.01]}, "conductivity_mass_in_electron_masses": {"300 K": [2.4, 2.4, 2.5, 3.5], "600 K": [4.2, 4.3, 4.4, 5.3], "900 K": [6.4, 6.4, 6.5, 7.5]}, "seebeck_mass_in_electron_masses": {"300 K": [3.0, 3.0, 3.2, 3.8], "600 K": [3.4, 3.4, 3.4, 3.2], "900 K": [3.1, 3.1, 3.1, 2.9]}, "highest_power_factor_over_relaxation_time_1e10_W_per_m_K2_s": {"300 K": 10, "600 K": 13, "900 K": 14}, "doping_at_that_power_factor_per_cm3": {"300 K": 5e+20, "600 K": 7e+20, "900 K": 1e+21}, "seebeck_coefficient_at_that_power_factor_microvolt_per_K": {"300 K": 144, "600 K": 187, "900 K": 193}, "gap_of_these_bands_eV": 1.83}, "structure": {"cell": {"a": 13.769, "b": 7.11, "c": 9.937, "beta": 124.15}, "sites": [["Rb", "4i", 0.0867, 0, 0.368], ["Rb", "4i", 0.3062, 0, 0.1795], ["Ge", "4i", 0.3801, 0, 0.8129], ["Se", "4g", 0, 0.2483, 0], ["Se", "4i", 0.1986, 0, 0.7725], ["Se", "4i", 0.3898, 0, 0.5894]], "relaxed_in": "r²SCAN+rVV10", "starting_structure": "a calculated one from the Materials Project"}, "ground_state": {"method": "r²SCAN+rVV10", "program": "dft", "energy_above_hull_meV_per_atom": 0, "magnetic_order": "none"}, "notes_on_the_results": {"notes": ["The bands have a gap of 1.83 eV, against a gap of 1.84 eV without spin–orbit coupling.", "Within 0.3 eV of their top, the valence bands have maxima at Γ (one valley), at the zone-boundary point k = (1, 0, 0) (one valley, 0.07 eV lower), at Γ (one valley, 0.09 eV lower) and at the zone-boundary point k = (1, 0, −0.5) (one valley, 0.21 eV lower). Here k is in the reciprocal axes of the conventional cell. Valleys with a barrier of under 15 meV between them count as one. Where two bands cross, the interpolation can make the crossing look like a valley.", "The sums count the calculated bands' states within 1.2 eV of the band edges, with BoltzTraP2's limit on the Fermi function's argument (fd._FD_XMAX) set to 60. For the second set, our script finds the mean squared velocity at each energy in bins of 0.005 meV, on up to eight randomly shifted k-meshes.", "BoltzTraP2 interpolated the bands from 369 k-points that symmetry leaves distinct, and misses further points near the edges by about 1 meV. The crystal's lattice planes lie up to 8.2 Å apart, so each k-point near a band edge was put on a line of 16 across the zone, at right angles to those planes. As a check, the sums were repeated with lines of half as many, and with a Fourier series that is smoother from one line to the next, each time with other random shifts. That changes the given tables of Seebeck coefficients and conductivities by 3% or less, with a coefficient's size taken as at least 86 μV/K and at most 500.", "The undoped values hang on the gap, and the coefficient above all on the assumption that electrons and holes have the same relaxation time. At 900 K they hold only for a perfect crystal, since a real one's defects can outnumber so few carriers. At 300 and 600 K so few carriers cross the gap that they aren't given."]}, "run_times": {"this_property": ["r²SCAN single point, 2 runs (12 atoms): 10 s (30 k-points) and 24 s (108 k-points) on 4 vCPUs (AMD EPYC).", "r²SCAN single point with band energies (12 atoms, 30 k-points, bands at 73 k-points): 10 s on 16 vCPUs (AMD EPYC).", "r²SCAN single point with band energies, 2 runs (12 atoms, 30 k-points): 12 s (bands at 11 k-points) and 13 s (bands at 22 k-points) on 4 vCPUs (AMD EPYC).", "r²SCAN+SOC single point with band energies, 3 runs (12 atoms, 30 k-points): from 23 s (bands at 35 k-points) to 64 s (bands at 116 k-points) on 16 vCPUs (AMD EPYC), summing to 1.9 min.", "r²SCAN+SOC single point with band energies (12 atoms, 30 k-points, bands at 221 k-points): 3.2 min on 16 vCPUs (Intel Xeon).", "BoltzTraP2, band interpolation and Boltzmann transport, 3 runs (12 atoms, 11 bands): from 11 s (369 irreducible k-points) to 12 s (237 irreducible k-points) on 4 vCPUs (AMD EPYC), summing to 35 s.", "BoltzTraP2, band interpolation and search for valleys (12 atoms, 11 bands, 154 irreducible k-points): 2 s on 4 vCPUs (Intel Xeon).", "Together these used 91 vCPU-minutes."]}}